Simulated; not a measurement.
{"formula": "Al2O3", "space_group": "R-3c", "property": "a dopant's or impurity's charge states, levels and formation energy", "of": {"defect": "Si on Al's site"}, "series": ["Guests on Al's site in Al2O3 (R-3c)", "Si on Al's site in different crystals"], "results": {"r²SCAN": {"method": {"name": "r²SCAN supercell at one k-point, searched from several starting structures in PBEsol, with more supplied afterwards, corrected for its size, and set against HSE06's band edges, with the energies of the states that are stable or nearly so from a larger supercell of 190 atoms", "program": "VASP 6.6.1 for the supercells and the alignment of the band edges, and our DFT code for the host's permittivities, gap in HSE06 and competing phases, with our own scripts for the search, the relaxations and the size correction", "known_error": "As it's run here, 16 levels of single donors were 0.12 eV from measured ones on average, or 39% of their mean depth. It gave no value for 4 more, which may be the harder ones. The tests of the method as it's run here weren't blind: the calculation, and our rules for which values count, were refined after results on those cases had been seen, though nothing was fitted to them. With earlier builds and no larger supercell, a blind test missed our pass mark on 20 donors, whose depths were 0.15 eV from measured ones on average (75% of the mean depth). Formation energies were checked only for 8 interstitial 3d metals in Si, and were 0.43 eV (16%) from measured ones on average, and mostly too low.", "formation_energies": "They are VASP's, all lowered by 0.11 eV, which is our DFT code's difference from it on single points at a charge of +1, each with its own elements. That is because VASP's PAW files here are lighter."}, "values": {"host_band_gap_in_HSE06_eV": 8.11, "stable_charges": null, "transition_levels": [{"charges": "+1/0", "above_valence_band_eV": null, "below_conduction_band_eV": null}, {"charges": "0/-1", "above_valence_band_eV": null, "below_conduction_band_eV": null}, {"charges": "-1/-2", "above_valence_band_eV": 7.72, "below_conduction_band_eV": 0.39}], "formation_energy_with_fermi_level_at_valence_band_top_eV": {"+1": -3.43, "0": null, "-1": 10.89, "-2": 18.61, "-3": 26.81}, "formation_energy_with_fermi_level_in_mid_gap_eV": 0.62, "growth_for_these_energies": {"favours_the_defect": "most", "chemical_potentials_from_elements_at_0_K_eV": {"Si": 0.0, "Al": -1.44}, "in_equilibrium_with": ["elemental Si", "solid Al₂SiO₅ from the Materials Project"]}, "unpaired_electrons": {"+1": 0, "0": 1, "-1": 0, "-2": 1}}, "bader_charges": {"method": "Bader's partition of r²SCAN's density in our DFT code, on VASP's structures and spins, in units of e. They are usually much smaller than formal charges.", "by_the_cell's_charge": {"+1": {"guest": 3.32, "atom_that_it_replaces": 2.6, "nearest_neighbours": [{"element": "O", "count": 6, "mean_charge": -1.71, "in_the_perfect_crystal": -1.73}]}, "−1": {"guest": 1.78, "atom_that_it_replaces": 2.6, "nearest_neighbours": [{"element": "O", "count": 3, "mean_charge": -1.74, "in_the_perfect_crystal": -1.73}]}, "−2": {"guest": 1.02, "atom_that_it_replaces": 2.6, "nearest_neighbours": [{"element": "O", "count": 3, "mean_charge": -1.75, "in_the_perfect_crystal": -1.73}]}}}, "second_code": {"method": "Our DFT code repeated the stable states in r²SCAN as single points on VASP's structures and spins, with its own PAW files and its own energies of the elements. It then searched each for a lower electronic state, with the spin free and the atoms held. The structures, the band edges, any change in a larger supercell and any hydrogen-like estimate are taken from the first calculation, so those aren't checked. For a localised carrier only the closed shell at its structure was repeated, since its energy is taken from that.", "levels_above_valence_band": {"(−1/−2)": {"VASP_eV": 7.72, "dft_eV": 7.75, "difference_as_percent_of_the_gap": 0.4}}, "formation_energy_from_the_elements_in_mid_gap": {"VASP_eV": 2.17, "dft_eV": 2.06, "difference_as_percent": -5.0}, "search_by_charge": {"+1": "It found no state more than 0.05 eV lower.", "−1": "It found no state more than 0.05 eV lower.", "−2": "It found no state more than 0.05 eV lower."}}}, "HSE06": {"method": {"name": "HSE06 supercell at one k-point, with the atoms relaxed from where r²SCAN left them after a search in PBEsol, and from the structures that were supplied afterwards, and corrected for its size, with r²SCAN's changes of energy in a larger supercell of 190 atoms", "program": "Our DFT code, after the semilocal runs in VASP 6.6.1, with our own scripts for the search, the relaxations and the size correction", "known_error": "As it's run here, 19 levels of single donors were 0.10 eV from measured ones on average, or 32% of their mean depth. It gave no value for 1 more, which may be the harder ones. The tests of the method as it's run here weren't blind: the calculation, and our rules for which values count, were refined after results on those cases had been seen, though nothing was fitted to them. With an earlier build of VASP, no larger supercell and the atoms held, a blind test missed our pass mark on 20 donors, whose depths were 0.13 eV from measured ones on average (59% of the mean depth)."}, "values": {"host_band_gap_eV": 8.12, "stable_charges": [1, -1, -2, -3], "further_charges_may_be_stable": true, "transition_levels": [{"charges": "+1/-1", "above_valence_band_eV": 7.03, "below_conduction_band_eV": 1.09}, {"charges": "-1/-2", "above_valence_band_eV": 7.72, "below_conduction_band_eV": 0.4}, {"charges": "-2/-3", "above_valence_band_eV": 7.84, "below_conduction_band_eV": 0.28}], "capture_of_a_carrier": {"charge_before": -2, "captures": "hole", "zero_phonon_line_eV": 7.72, "relaxation_energy_eV": 2.12, "mean_phonon_energy_meV": 57, "huang_rhys_factor": 37.0, "classical_barrier_to_nonradiative_capture_eV": 3.71, "emission_peak_if_radiative_eV": 5.6, "emission_width_at_300_K_eV": 0.92}}}, "DD-RSH-CAM": {"method": {"name": "DD-RSH-CAM supercell at one k-point, with the atoms relaxed from where r²SCAN left them after a search in PBEsol, and from the structures that were supplied afterwards, and corrected for its size, with r²SCAN's changes of energy in a larger supercell of 190 atoms", "program": "Our DFT code, after the semilocal runs in VASP 6.6.1, with our own scripts for the search, the relaxations and the size correction", "known_error": "As it's run here, 20 levels of single donors were 0.15 eV from measured ones on average, or 50% of their mean depth, and mostly too deep. The tests of the method as it's run here weren't blind: the calculation, and our rules for which values count, were refined after results on those cases had been seen, though nothing was fitted to them. With an earlier build of VASP, no larger supercell and the atoms held, a blind test missed our pass mark on 17 donors, whose depths were 0.19 eV from measured ones on average (79% of the mean depth)."}, "values": {"host_band_gap_eV": 9.99, "stable_charges": [1, -1, -3], "further_charges_may_be_stable": true, "transition_levels": [{"charges": "+1/-1", "above_valence_band_eV": 8.31, "below_conduction_band_eV": 1.68}, {"charges": "-1/-3", "above_valence_band_eV": 8.99, "below_conduction_band_eV": 1.0}]}}}, "agreement": "The functionals HSE06 and DD-RSH-CAM agree that this defect can turn positive (a donor level) or negative (an acceptor level), but not on its charges: in HSE06 it is stable at a charge of +1, −1, −2 and −3; in DD-RSH-CAM at +1, −1 and −3. A level counts here however deep it is, and needn't dope the crystal. Further charges may be stable in each. The defect has no settled list of charges in r²SCAN. Of the levels that can be compared, (+1/−1) differs most: HSE06 and DD-RSH-CAM put it 87% and 83% of the way up their gaps, and differ by 4% of the gap. Levels that aren't settled in r²SCAN are left out of this comparison, and may differ more. These results aren't independent: they share the structures that were supplied, the hybrids otherwise start from r²SCAN's structures and spins, or from each other's, and try no other charge, and r²SCAN takes HSE06's band edges.", "formation_energy_from_the_elements_in_mid_gap": {"about": "The guest comes from its element at 0 K, and any atom that it replaces returns to its own, so no compound limits their chemical potentials. The Fermi level is in the middle of HSE06's gap, and each method has its own lowest charge there. The elements have r²SCAN's structures and magnetic orders in each method, but for weak moments and moves worth under 0.05 eV, and any change that r²SCAN found in a larger supercell is added in each. Unless it's noted otherwise, the r²SCAN and rev-vdW-DF2 values are VASP's, shifted by our DFT code's difference from it on single points in r²SCAN. The HSE06 value comes from the same code and supercells as its levels, with no dispersion forces. The rev-vdW-DF2 value comes from single points in VASP on r²SCAN's structures and spins, at each charge within 0.5 eV of the lowest in r²SCAN. HSE06's and rev-vdW-DF2's formation energies haven't been checked against measurements.", "r²SCAN": {"program": "VASP, shifted towards our DFT code", "charge": 1, "energy_eV": 2.06}, "HSE06": {"program": "our DFT code", "charge": 1, "energy_eV": 2.02, "by_charge_with_fermi_level_at_valence_band_top_eV": {"+1": -2.04, "−1": 12.01, "−2": 19.73, "−3": 27.58}}, "rev-vdW-DF2": {"program": "VASP, shifted towards our DFT code", "charge": 1, "energy_eV": 1.9}, "agreement": {"on_the_sign": "they agree", "spread_eV": 0.16, "spread_as_percent_of_the_mean_size": 8}}, "explaining_quantities": {"about": "These are for the first supercell, and the charges that came out stable, except those whose energy is only an estimate. Each functional relaxes from the last one's structure, and stops once it's predicted to gain under 8 meV more (16 in r²SCAN, after its first step), so distances may be a few hundredths of an Å off its own minimum, or still the last one's. One k-point can split bonds that should be equal, by as much as 6% for a soft centre in a narrow gap, and so a splitting of that size doesn't show a real distortion. A guest's move off its site may be false too. Orbitals are Kohn–Sham ones at the supercell's one k-point, which misses the band edges, and count from that functional's own valence-band top with no correction for the cell's charge, so they aren't transition levels. The nearest atoms needn't all be bonded.", "host_band_edges_on_r²SCAN's_structure_with_the_mean_potentials_aligned": {"r²SCAN": {"valence_band_top_eV": 0.0, "conduction_band_bottom_eV": 7.15}, "HSE06": {"valence_band_top_eV": -0.88, "conduction_band_bottom_eV": 7.23}}, "host_static_permittivity_in_r²SCAN_principal_values": [9.4, 9.4, 11.4], "r²SCAN": {"moments_and_shares": "within VASP's atomic spheres", "nearest_atoms_of_the_replaced_atom_Å": {"O": [1.86, 1.86, 1.86, 1.97, 1.97, 1.97]}, "by_charge": {"+1": {"is_settled": false, "no_atom_moved_in_this_functional": true, "nearest_atoms_Å": {"O": [1.77, 1.77, 1.77, 1.87, 1.87, 1.87]}, "guest_off_its_site_Å": 0.05, "largest_move_of_a_host_atom_Å": 0.11, "the_cell's_moment_μB": 0, "highest_filled_orbital": {"eV": -0.15, "percent_on_the_guest": 0}, "lowest_empty_orbital": {"eV": 7.82, "percent_on_the_guest": 8}}, "0": {"is_settled": false, "nearest_atoms_Å": {"O": [1.73, 1.74, 1.74, 2.31, 2.31, 2.33]}, "guest_off_its_site_Å": 0.25, "largest_move_of_a_host_atom_Å": 0.19, "percent_of_the_trapped_carrier_on_the_guest": 44}, "-1": {"is_settled": false, "nearest_atoms_Å": {"O": [1.72, 1.72, 1.72, 2.57, 2.57], "Al": [2.37]}, "guest_off_its_site_Å": 1.34, "largest_move_of_a_host_atom_Å": 0.24, "the_cell's_moment_μB": 0, "highest_filled_orbital": {"eV": 4.09, "percent_on_the_guest": 36}, "lowest_empty_orbital": {"eV": 8.04, "percent_on_the_guest": 8}}, "-2": {"is_settled": false, "nearest_atoms_Å": {"O": [1.88, 1.88, 1.88, 2.79, 2.79], "Al": [2.47]}, "guest_off_its_site_Å": 0.95, "largest_move_of_a_host_atom_Å": 0.43, "the_cell's_moment_μB": 1, "moment_on_the_guest_μB": 0.33, "highest_filled_orbital": {"eV": 5.28, "percent_on_the_guest": 53}, "lowest_empty_orbital": {"eV": 7.73, "percent_on_the_guest": 40}}}}, "HSE06": {"moments_and_shares": "Hirshfeld's and Voronoi's, in our DFT code", "nearest_atoms_of_the_replaced_atom_Å": {"O": [1.86, 1.86, 1.86, 1.97, 1.97, 1.97]}, "by_charge": {"+1": {"nearest_atoms_Å": {"O": [1.77, 1.77, 1.77, 1.87, 1.87, 1.87]}, "guest_off_its_site_Å": 0.05, "largest_move_of_a_host_atom_Å": 0.12, "the_cell's_moment_μB": 0, "highest_filled_orbital": {"eV": -0.16, "percent_on_the_guest": 0}, "lowest_empty_orbital": {"eV": 8.84, "percent_on_the_guest": 4}}, "-1": {"nearest_atoms_Å": {"O": [1.71, 1.71, 1.71, 2.56, 2.56], "Al": [2.36]}, "guest_off_its_site_Å": 1.35, "largest_move_of_a_host_atom_Å": 0.24, "the_cell's_moment_μB": 0, "highest_filled_orbital": {"eV": 4.3, "percent_on_the_guest": 36}, "lowest_empty_orbital": {"eV": 9.05, "percent_on_the_guest": 6}}, "-2": {"nearest_atoms_Å": {"O": [1.88, 1.88, 1.88, 2.78, 2.78], "Al": [2.47]}, "guest_off_its_site_Å": 0.95, "largest_move_of_a_host_atom_Å": 0.43, "the_cell's_moment_μB": 1, "moment_on_the_guest_μB": 0.5, "highest_filled_orbital": {"eV": 5.61, "percent_on_the_guest": 50}, "lowest_empty_orbital": {"eV": 8.55, "percent_on_the_guest": 40}}, "-3": {"nearest_atoms_Å": {"O": [1.8, 1.8, 2.27, 2.77], "Al": [2.35, 2.41]}, "guest_off_its_site_Å": 0.88, "largest_move_of_a_host_atom_Å": 0.79, "the_cell's_moment_μB": 0, "highest_filled_orbital": {"eV": 5.16, "percent_on_the_guest": 40}, "lowest_empty_orbital": {"eV": 9.06, "percent_on_the_guest": 10}}}}, "DD-RSH-CAM": {"moments_and_shares": "Hirshfeld's and Voronoi's, in our DFT code", "nearest_atoms_of_the_replaced_atom_Å": {"O": [1.86, 1.86, 1.86, 1.97, 1.97, 1.97]}, "by_charge": {"+1": {"nearest_atoms_Å": {"O": [1.76, 1.76, 1.76, 1.86, 1.86, 1.86]}, "guest_off_its_site_Å": 0.06, "largest_move_of_a_host_atom_Å": 0.13, "the_cell's_moment_μB": 0, "highest_filled_orbital": {"eV": -0.17, "percent_on_the_guest": 0}, "lowest_empty_orbital": {"eV": 10.82, "percent_on_the_guest": 3}}, "-1": {"nearest_atoms_Å": {"O": [1.7, 1.7, 1.7, 2.56, 2.56], "Al": [2.36]}, "guest_off_its_site_Å": 1.36, "largest_move_of_a_host_atom_Å": 0.25, "the_cell's_moment_μB": 0, "highest_filled_orbital": {"eV": 4.8, "percent_on_the_guest": 37}, "lowest_empty_orbital": {"eV": 11.02, "percent_on_the_guest": 4}}, "-3": {"nearest_atoms_Å": {"O": [1.78, 1.78, 2.3, 2.77], "Al": [2.35, 2.37]}, "guest_off_its_site_Å": 0.9, "largest_move_of_a_host_atom_Å": 0.83, "the_cell's_moment_μB": 0, "highest_filled_orbital": {"eV": 5.56, "percent_on_the_guest": 41}, "lowest_empty_orbital": {"eV": 11.02, "percent_on_the_guest": 6}}}}}, "structure": {"host": {"relaxed_in": "r²SCAN", "relaxed_by": "our DFT code", "cell": {"a": 4.759, "c": 12.996}, "sites": [["Al", "12c", 0, 0, 0.1481], ["O", "18e", 0.3064, 0, 0.25]], "starting_structure": "a measured one from the Crystallography Open Database"}, "defect_in_r²SCAN": {"supercell_vectors_Å": [[-4.759, -8.244, 0.0], [-9.519, 0.0, 0.0], [-4.759, -2.748, -8.664]], "the_16_nearest_atoms_from_the_guest_by_charge_Å": {"+1, not settled": [["O", 0.85, 1.3, -0.85], ["O", 0.7, -1.39, -0.85], ["O", -1.56, 0.09, -0.85], ["O", 1.41, -0.01, 1.23], ["O", -0.71, 1.22, 1.23], ["O", -0.71, -1.22, 1.23], ["Al", 0.0, 0.0, 2.65], ["Al", 2.4, 1.38, 0.43], ["Al", 0.0, -2.77, 0.43], ["Al", -2.4, 1.39, 0.43], ["O", -1.45, -2.75, -0.89], ["O", 3.1, 0.12, -0.89], ["O", -1.66, 2.63, -0.89], ["Al", 2.38, -1.36, -1.74], ["Al", -0.01, 2.74, -1.74], ["Al", -2.37, -1.38, -1.74]], "0, not settled": [["O", 0.89, 1.34, -0.65], ["O", 0.72, -1.44, -0.65], ["O", -1.61, 0.1, -0.66], ["O", 1.58, 0.03, 1.68], ["O", -0.82, 1.35, 1.68], ["O", -0.77, -1.4, 1.7], ["Al", 0.0, -0.01, 2.78], ["Al", -2.38, 1.39, 0.77], ["Al", 2.4, 1.36, 0.77], ["Al", -0.03, -2.76, 0.77], ["Al", -0.02, 2.77, -1.47], ["Al", 2.41, -1.37, -1.47], ["Al", -2.4, -1.4, -1.47], ["O", 3.1, 0.11, -0.59], ["O", -1.46, -2.75, -0.59], ["O", -1.65, 2.63, -0.59]], "-1, not settled": [["O", 0.76, -1.46, 0.5], ["O", 0.89, 1.38, 0.5], ["O", -1.64, 0.08, 0.5], ["Al", 0.0, 0.0, -2.37], ["O", -1.02, -1.58, -1.75], ["O", 1.88, -0.09, -1.75], ["O", -0.86, 1.67, -1.75], ["Al", 2.46, -1.38, -0.39], ["Al", -0.04, 2.82, -0.39], ["Al", -2.43, -1.44, -0.39], ["Al", -2.44, 1.42, -0.85], ["Al", 2.45, 1.4, -0.85], ["Al", -0.01, -2.82, -0.85], ["O", -1.46, -2.76, 0.5], ["O", 3.11, 0.12, 0.5], ["O", -1.66, 2.64, 0.5]], "-2, not settled": [["O", -1.88, 0.1, 0.09], ["O", 0.85, -1.68, 0.09], ["O", 1.03, 1.58, 0.09], ["Al", 0.0, 0.0, -2.47], ["O", -1.0, -1.53, -2.11], ["O", 1.82, -0.1, -2.11], ["O", -0.82, 1.62, -2.11], ["O", -0.8, 1.35, 2.39], ["O", 1.57, 0.02, 2.39], ["O", -0.77, -1.37, 2.39], ["Al", -2.44, -1.42, -0.77], ["Al", 2.45, -1.4, -0.77], ["Al", -0.01, 2.82, -0.77], ["Al", -2.45, 1.39, -1.21], ["Al", 2.43, 1.42, -1.21], ["Al", 0.02, -2.81, -1.21]]}}}, "notes": {"on all the methods": ["Charges from +1 to −3 were calculated, in a supercell of 80 atoms whose images lie 9.5 Å apart. There, at one mean-value k-point, away from Γ, VASP relaxed 33 defect structures with PBEsol, and then, with r²SCAN, the best at each charge that the defect held. A relaxation stops, often at its first step in the second functional, once it is predicted to gain under 4 meV more in the first or 8 meV in the second (16 after its first step), and that gain is counted. One that runs out of steps may have up to 50 meV left. The size correction (after Kumagai and Oba) uses a static permittivity of 9.4 to 11.4 by axis. Of the structures in PBEsol, 16 began from random distortions, at charges of +1 and −1. Where PBEsol left other forms near the best there, the lowest few were relaxed in r²SCAN too. Last, four in PBEsol began from the best structure of a nearby charge. That stage found no clearly lower state that is counted. After all that, three more structures were supplied, since other runs of ours suggested a lower state or a further stable charge. At −1, −2 and −3 there were three from a separate search of ours for the same defect, in r²SCAN and HSE06, whose moves of the atoms were copied from a wider supercell. Each was relaxed in r²SCAN in the first supercell and, if it was sound there, in the larger one, which decides. That lowered r²SCAN's own state by 0.38 eV at −1. At −2 and −3 it gave the only state that the defect holds by itself in r²SCAN. This study's search in PBEsol hadn't reached −2 and −3. No such find was supplied at other charges, whose changes in the larger supercell stay as they were.", "Only the nearest neighbours are listed, so longer bonds may be left out.", "Every value leaves out spin–orbit coupling, which in r²SCAN hardly changes the host's gap.", "The host was relaxed with its symmetry kept. On a coarser k-mesh that both codes took, VASP's gap with the supercell's PAW files differs from our DFT code's in HSE06 by −0.025 eV (−0.3%), and in DD-RSH-CAM by −0.117 eV (−1.2%). The conduction-band bottom is set by our DFT code's gap, so depths below it from VASP's cells would change by as much against VASP's own.", "DD-RSH-CAM's share of exact exchange comes from the electronic permittivity in r²SCAN, and wasn't made self-consistent. Fitted to the screening in the random-phase approximation on r²SCAN's bands, its inverse range is 1.56 Å⁻¹.", "The search can still miss a lower structure. In 91 settled defects of a random sample, twelve further random starting structures at each charge that they held lowered the least energy at some Fermi level by over 0.1 eV in 11, in r²SCAN's first supercell. The median of those falls was 0.4 eV (17% of the gap), and the largest 1.9 eV. Counting unstable charges too, 27 of 424 states fell by over 0.1 eV. This record's values include no such further random structures.", "To scale any error here, 0.1 eV is 1.2% of this crystal's gap in HSE06. The tests and other runs of ours that the methods' notes cite mostly used earlier builds of the programs."], "on r²SCAN": ["Aligned by the mean electrostatic potential, HSE06's valence-band top lies 0.88 eV below r²SCAN's, and its conduction-band bottom 0.07 eV above r²SCAN's, whose gap is 7.15 eV with the supercell's settings. Unless it is said below, a deep level stays put while those edges move, so its depth changes by that edge's shift.", "With r²SCAN, VASP also relaxed the states that are stable or nearly so in a larger supercell, of 190 atoms whose images lie 12.7 Å apart, and corrected them likewise. That changed their energies by 0.00 eV at +1, 0.00 eV at 0 with the electron trapped, −0.10 eV at −1, −0.09 eV at −2 and −0.42 eV at −3. The results include those changes, while the structures and the relaxation that follows a capture are the first cell's. Any other charge takes the change of the nearest one that was repeated without a trapped carrier. Counting from the valence-band top, the first cell alone gave (+1/0) at 6.68 eV; (0/−2) unsettled at 7.72 eV. Not all of that is settled.", "The charges' crossing (+1/−1) lies 7.16 eV above the valence-band top.", "At a charge of +1, it has 6 O at 1.77 to 1.87 Å, where Al had 6 O at 1.86 to 1.97 Å. At a charge of −1, it has 3 O at 1.72 Å, where Al had 6 O at 1.86 to 1.97 Å (of which 3 O are now 3.16 Å away), and lies 1.3 Å off the site. At a charge of −2, with one unpaired electron and 55% of the atoms' spin on one Si, it has 3 O at 1.88 Å, where Al had 6 O at 1.86 to 1.97 Å (of which 3 O are now 2.86 Å away), and lies 1.0 Å off the site. At a charge of 0 the defect has the localised electron. 44% of its orbital is on one Si, with 32% in all on three O nearby. The Si's 6 bonds to O, of 1.77 to 1.87 Å, change by between −0.04 and +0.46 Å. The Si moves 0.32 Å relative to those neighbours.", "At a charge of −3 it or the atoms near it can rearrange, but the best such structure that was found misses being stable by 0.09 eV where it comes nearest: it has 2 O at 1.81 Å, where Al had 6 O at 1.86 to 1.97 Å (of which 4 O are now 2.26 to 2.99 Å away), and lies 0.9 Å off the site, and one Al atom has moved 0.8 Å towards the defect's site.", "The following capture's numbers are only for information, and aren't settled, since the energy of one of its two charges isn't. At a charge of 0 the defect can capture a hole from the valence-band top, which frees 6.68 eV. The atoms then move, by 2.8 amu^½ Å in mass-weighted distance, and give 2.78 eV to phonons, so the emission peaks at 3.90 eV. Of that relaxation, 0.48 eV is the correction for the cell's size, mostly for the ions' polarisation beyond it. The motion and its forces are only those within the cell. By the forces that set off that motion, the phonons' mean energy is 65 meV, and so the Huang–Rhys factor is 43. That makes the band 1.00 eV wide at half its height in the cold, and 1.09 eV at 300 K. The two states' parabolas cross 1.4 eV up, which is the classical barrier to capture without light. Any error in HSE06's gap passes into these energies.", "At a charge of 0 the electron is loosely trapped. In our tests such ones came out up to 1.1 eV deeper than in HSE06, so that charge's energy and levels aren't settled.", "These numbers aren't settled, and are only for information. The charges that came out stable are +1, 0, −1 and −2. With the Fermi level at the valence-band top, the formation energy came out at 3.24 eV at a charge of 0. A localised carrier's energy is from an orbital of the distorted cell without it, and moves with its band edge from r²SCAN to HSE06. Counted from the valence-band top, the runs put the level (+1/0) at 6.67 eV and the level (0/−1) at 7.64 eV.", "O₂ is taken as no richer than at 1000 K and 1 bar, and all else is at 0 K. With the Fermi level less than 3.43 eV above the valence-band top its energy is below zero, so it would form until it had pushed the Fermi level back.", "The size correction reaches 1.5 eV in the first supercell, so the energy at a charge of −3 is less sure. HSE06 often makes so wide a gap too narrow, by a few tenths of an eV or, in the widest, by over 2 eV, so levels may lie further from one edge or both than is given, and one just inside the true gap may be missed. The edges' error also passes into the formation energies of charged states, and of those with a shallow or localised carrier.", "The chemical potentials rest on energies at 0 K in r²SCAN, by our DFT code, of the elements, the host and any competing phases, each relaxed within its symmetry and searched for lower magnetic states in small cells. Those phases were picked from lists of known and predicted crystals by earlier calculations and learned potentials' estimates, so one may have been missed. Unmeasured cells that seem to be only the host with a little of the guest weren't counted."], "on HSE06": ["Our DFT code then relaxed the perfect cell and seven of the defect's structures in HSE06, on the same lattice. The perfect cell's atoms hardly moved. The valence-band top and the gap of 8.12 eV are HSE06's by our DFT code for the crystal's own cell, whose atoms were relaxed likewise, but on a k-mesh and with its symmetry kept. That widened the gap by 0.01 eV.", "At each structure's end our DFT code searched for a lower electronic state, with the net spin free. The atoms were held in that search, so it can miss a state that is lower only once they have moved. For the states that count it found none more than 0.03 eV lower.", "Last, this hybrid relaxed the defect straight from each supplied structure. At −1, −2 and −3 that gave the state that counts, whose gain on relaxing is from there.", "With r²SCAN, VASP also relaxed the states that are stable or nearly so in a larger supercell, of 190 atoms whose images lie 12.7 Å apart, and corrected them likewise. That changed their energies by 0.00 eV at +1, 0.00 eV at 0, −0.10 eV at −1, −0.09 eV at −2 and −0.42 eV at −3. HSE06 wasn't run in that cell, and its energies at those charges are given the same changes. Any other charge takes the change of the nearest one that was repeated without a trapped carrier. Where its own electron is spread and not trapped, that state takes the change of the one without it.", "As the Fermi level rises through the gap, the defect's charge goes from +1 to −1, then −2, then −3. (+1/−1) lies 7.03 eV above the valence-band top and 1.09 eV below the conduction-band bottom. It takes more than one electron at once (negative U), and there the charge 0 lies 0.61 eV higher. (−1/−2) lies 7.72 eV above the valence-band top and 0.40 eV below the conduction-band bottom. (−2/−3) lies 7.84 eV above the valence-band top and 0.28 eV below the conduction-band bottom.", "Counting from the valence-band top, the study from r²SCAN's energies, in HSE06's gap of 8.11 eV on r²SCAN's structure, has (+1/0) at 6.68 eV; (0/−1) unsettled at 7.64 eV; (−1/−2) at 7.72 eV. That study's energy at a charge of 0 isn't plain r²SCAN's, whose self-interaction tends to spread a carrier. The trapped electron's energy is taken from its orbital, as calculated in the same structure without that carrier. Not all of that study's levels are settled.", "At a charge of +1, it has 6 O at 1.77 to 1.87 Å, where Al had 6 O at 1.86 to 1.97 Å. At a charge of −1, it has 3 O at 1.71 Å, where Al had 6 O at 1.86 to 1.97 Å (of which 3 O are now 3.17 Å away), and lies 1.4 Å off the site. At a charge of −2, with one unpaired electron and 50% of the atoms' spin on one Si, it has 3 O at 1.88 Å, where Al had 6 O at 1.86 to 1.97 Å (of which 3 O are now 2.86 Å away), and lies 1.0 Å off the site. At a charge of −3, it has 2 O at 1.80 Å, where Al had 6 O at 1.86 to 1.97 Å (of which 4 O are now 2.27 to 2.99 Å away), and lies 0.9 Å off the site, and one Al atom has moved 0.8 Å towards the defect's site.", "The defect's own relaxation in HSE06 gained 0.01 eV at +1, 0.01 eV at 0, 0.11 eV at −1, 0.18 eV at −2 and 0.49 eV at −3. With self-interaction taken out, the study in r²SCAN traps an electron 1.43 eV from the conduction-band bottom, at a charge of 0. Methods can differ by half an eV or more on such a carrier, even on one structure.", "At a charge of −2 the defect can capture a hole from the valence-band top, which frees 7.72 eV. The atoms then move, by 3.3 amu^½ Å in mass-weighted distance, and give 2.12 eV to phonons, so the emission peaks at 5.60 eV. Of that relaxation, 0.44 eV is the correction for the cell's size, mostly for the ions' polarisation beyond it. The motion and its forces are only those within the cell. By the forces that set off that motion, the phonons' mean energy is 57 meV, and so the Huang–Rhys factor is 37. That makes the band 0.82 eV wide at half its height in the cold, and 0.92 eV at 300 K. The two states' parabolas cross 3.7 eV up, which is the classical barrier to capture without light. Any error in HSE06's gap passes into these energies. Stiff modes rule the phonons' mean energy, so the Huang–Rhys factor is a lower bound. This hybrid's light, as it's calculated here, wasn't checked against measurement.", "That near the conduction-band bottom, and at so high a charge, (−2/−3) may not lie in the gap at all, given the error of the correction for the cell's size. The study stops at a charge of −3, though the defect may have room for more electrons. So a level may be missing where the Fermi level is high.", "The charge −2 is stable by only 0.06 eV, which is within this method's error, so it may not be stable at all. HSE06 often makes so wide a gap too narrow, by a few tenths of an eV or, in the widest, by over 2 eV, so levels may lie further from one edge or both than is given, and one just inside the true gap may be missed."], "on DD-RSH-CAM": ["Our DFT code then relaxed the perfect cell and seven of the defect's structures in DD-RSH-CAM, on the same lattice. The perfect cell's atoms hardly moved. The valence-band top and the gap of 9.99 eV are DD-RSH-CAM's by our DFT code for the crystal's own cell, whose atoms were relaxed likewise, but on a k-mesh and with its symmetry kept. That widened the gap by 0.01 eV. DD-RSH-CAM's share of exact exchange falls from 100% at short range to 32% at long range, which is the inverse of the crystal's electronic permittivity, and is half way between at 0.3 Å.", "At each structure's end our DFT code searched for a lower electronic state, with the net spin free. The atoms were held in that search, so it can miss a state that is lower only once they have moved. For the states that count it found none more than 0.03 eV lower.", "Last, this hybrid relaxed the defect straight from each supplied structure. At −1, −2 and −3 that gave the state that counts, whose gain on relaxing is from there.", "With r²SCAN, VASP also relaxed the states that are stable or nearly so in a larger supercell, of 190 atoms whose images lie 12.7 Å apart, and corrected them likewise. That changed their energies by 0.00 eV at +1, 0.00 eV at 0, −0.10 eV at −1, −0.09 eV at −2 and −0.42 eV at −3. DD-RSH-CAM wasn't run in that cell, and its energies at those charges are given the same changes. Any other charge takes the change of the nearest one that was repeated without a trapped carrier. Where its own electron is spread and not trapped, that state takes the change of the one without it.", "As the Fermi level rises through the gap, the defect's charge goes from +1 to −1, then −3. (+1/−1) lies 8.31 eV above the valence-band top and 1.68 eV below the conduction-band bottom. It takes more than one electron at once (negative U), and there the charge 0 lies 0.61 eV higher. (−1/−3) lies 8.99 eV above the valence-band top and 1.00 eV below the conduction-band bottom. It takes more than one electron at once, but there the charge −2 lies 0.05 eV higher, so near that a negative U isn't shown.", "Counting from the valence-band top, the study from r²SCAN's energies, in HSE06's gap of 8.1 eV, has (+1/0) at 6.68 eV; (0/−1) unsettled at 7.64 eV; (−1/−2) at 7.72 eV. That puts (+1/0) 1.43 eV and (−1/−2) 0.39 eV below HSE06's conduction-band bottom. That study's energy at a charge of 0 isn't plain r²SCAN's, whose self-interaction tends to spread a carrier. The trapped electron's energy is taken from its orbital, as calculated in the same structure without that carrier. Not all of that study's levels are settled.", "At a charge of +1, it has 6 O at 1.76 to 1.86 Å, where Al had 6 O at 1.86 to 1.97 Å. At a charge of −1, it has 3 O at 1.70 Å, where Al had 6 O at 1.86 to 1.97 Å (of which 3 O are now 3.19 Å away), and lies 1.4 Å off the site. At a charge of −3, it has 2 O at 1.78 Å, where Al had 6 O at 1.86 to 1.97 Å (of which 4 O are now 2.30 to 3.01 Å away), and lies 0.9 Å off the site, and one Al atom has moved 0.8 Å towards the defect's site.", "The defect's own relaxation in DD-RSH-CAM gained 0.02 eV at +1, 0.05 eV at 0, 0.12 eV at −1, 0.19 eV at −2 and 0.50 eV at −3. With self-interaction taken out, the study in r²SCAN traps an electron 1.43 eV from the conduction-band bottom, at a charge of 0. Methods can differ by half an eV or more on such a carrier, even on one structure.", "The following capture's numbers are only for information, and aren't settled, since one of its two states isn't counted as stable. At a charge of −3 the defect can capture a hole from the valence-band top, which frees 8.93 eV. The atoms then move, by 5.2 amu^½ Å in mass-weighted distance, and give 2.58 eV to phonons, so the emission peaks at 6.36 eV. Of that relaxation, 0.40 eV is the correction for the cell's size, mostly for the ions' polarisation beyond it. The motion and its forces are only those within the cell. By the forces that set off that motion, the phonons' mean energy is 55 meV, and so the Huang–Rhys factor is 46. That makes the band 0.89 eV wide at half its height in the cold, and 1.00 eV at 300 K. The two states' parabolas cross 3.9 eV up, which is the classical barrier to capture without light. Any error in DD-RSH-CAM's gap passes into these energies. This capture is at the level (−2/−3), 8.93 eV above the valence-band top and 1.06 eV below the conduction-band bottom. That isn't among the levels above, since the state at a charge of −2 misses being stable by 0.05 eV where it comes nearest. In that state, with one unpaired electron and 50% of the atoms' spin on one Si, it has 3 O at 1.88 Å, where Al had 6 O at 1.86 to 1.97 Å (of which 3 O are now 2.88 Å away), and lies 1.0 Å off the site.", "The study stops at a charge of −3, though the defect may have room for more electrons. So a level may be missing where the Fermi level is high.", "In our tests on oxides of Zn, Cd or main-group metals, DD-RSH-CAM's gap was usually wider than the measured one, in nine of them by 0.7 eV on average. So this gap may be too wide, and levels may lie nearer one edge or both than is given."]}, "run_times": ["HSE06 single point, with a search for lower states, in our DFT code, 2 runs (80 atoms): 66 to 145 s each on 8 vCPUs (AMD EPYC).", "HSE06 relaxation, with a search for lower states, in our DFT code, 4 runs (80 atoms): 60 to 367 s each on 8 vCPUs (AMD EPYC, Intel Xeon).", "HSE06 band edges of the host in our DFT code (10 atoms): 10 s on 16 vCPUs (AMD EPYC).", "HSE06 relaxation of the host's own cell in our DFT code (10 atoms): 27 s on 8 vCPUs (Intel Xeon).", "HSE06 band edges of the host in our DFT code (10 atoms): 23 s on 8 vCPUs (AMD EPYC).", "HSE06 relaxation, with a search for lower states, in our DFT code, 4 runs (80 atoms): 17 to 20 s each on one H200.", "DD-RSH-CAM single point, with a search for lower states, in our DFT code, 2 runs (80 atoms): 190 to 247 s each on 8 vCPUs (AMD EPYC).", "DD-RSH-CAM relaxation, with a search for lower states, in our DFT code, 4 runs (80 atoms): 142 to 443 s each on 8 vCPUs (AMD EPYC, Intel Xeon).", "DD-RSH-CAM band edges of the host in our DFT code (10 atoms): 16 s on 16 vCPUs (AMD EPYC).", "DD-RSH-CAM relaxation of the host's own cell in our DFT code (10 atoms): 128 s on 8 vCPUs (Intel Xeon).", "DD-RSH-CAM band edges of the host in our DFT code (10 atoms): 110 s on 8 vCPUs (Intel Xeon).", "DD-RSH-CAM relaxation, with a search for lower states, in our DFT code, 4 runs (80 atoms): 17 to 35 s each on one H200.", "HSE06 single point of a reference in our DFT code, 2 runs (1 to 2 atoms): 11 s each on 8 vCPUs (AMD EPYC).", "r²SCAN single point, with a search for lower states, in our DFT code, 5 runs (80 atoms): 34 to 131 s each on 8 vCPUs (AMD EPYC, Intel Xeon).", "r²SCAN single point of a reference in our DFT code, 2 runs (1 to 2 atoms): 3 s each on 8 vCPUs (AMD EPYC)."]}